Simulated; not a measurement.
{"step": "Ir(acac)(CO)2* → Ir(CH3C(O)CHC(CH2)O)(CO)2* + H*", "abbreviations": {"acac": "acetylacetonate, C5H7O2"}, "face": "IrAl(110)", "about": "Part of a network of reactions for the thermal atomic layer deposition of IrAl on itself. The slab was cut from the crystal at rev-vdW-DF2's lattice (a = 3.006 Å), and is 6.5 Å thick, with its lowest 50% of atoms held and Al and Ir outermost. In rev-vdW-DF2 it had the lowest surface energy, by only 1 to 3%, of 8 endings of 5 low-index faces that aren't polar, each in its smallest cell, at chemical potentials midway between those of the film's equilibria with its two neighbouring solids. In rev-vdW-DF2's tests of this slab with Cl, CO and an adatom, a finer k-mesh than the energies' moved an energy of adsorption by up to 0.04 eV (2.2%), a wider cell (where the site was the same) by 0.02 eV (1.0%), and more held layers by 0.08 eV (4.1%), where the percentages are of those energies' mean size.", "method": "Plane-wave PAW DFT in our DFT code. rev-vdW-DF2 made the structures and vibrations, from starts that learned potentials proposed, and r²SCAN+rVV10, optB88-vdW and RPBE are single points on those structures. optB88-vdW is close kin to rev-vdW-DF2, so their agreement shows little, and RPBE has no dispersion, so it binds large fragments too weakly. A star marks what is adsorbed. Each fragment is alone in its cell on a clean face, where a film that grows is crowded and rough. Energies are electronic, with no zero-point energy unless they say so. The slab is Al56Ir56, with its lowest 56 atoms held, in a cell of 1.79 nm² by 25 Å, with a dipole correction. Its k-mesh is 2×2 shifted for structures and 2×2 shifted for energies, which are extrapolated from a Gaussian smearing of 0.2 eV. Each energy had a search for lower electronic states. rev-vdW-DF2's also tested for a magnet, and the other methods have spin only where it found one. Wavenumbers are with the slab held still, so by the reduced mass the stretch of a bond to one of its atoms is too low, by up to about half where that atom is much the lighter. Reactants and products are each at their lowest found, and apart, from runs that aren't among those timed here. For a metal complex that any cycle doses, a whole silane, H2, O2, O3 and N2O, that is only among the forms in which it lands from the gas. Free molecules and solids were relaxed in rev-vdW-DF2 too, in cells and meshes of their own, and each method has one cutoff for them and the slab. Atoms count as bonded within 1.22 times the sum of their covalent radii plus 0.1 Å, and hollows of different stacking aren't told apart.", "search": "The learned potential PET-MAD began 18 scans and 40 guesses with the bonds half made, and refined the lowest, which it also tried at 24 other places. Another learned potential climbed from 32 copies of the lowest tops. DFT tried 3 of the lowest paths, and a lower one may exist. Moves between sites and conformers are taken to be faster than the step. One calculator jumped between all these structures, which is the likely cause of any warning on its trajectory's energy.", "known_errors": ["Against 15 barriers of small molecules on Ru, Rh, Ir and NiAl, derived from measurements (three are those of functionals that match molecular beams, one of them RPBE), the mean absolute error was 0.41 eV (46% of the mean size) in rev-vdW-DF2, 0.50 (55%) in r²SCAN+rVV10, 0.35 (39%) in optB88-vdW and 0.16 (18%) in RPBE. On average rev-vdW-DF2 put the 7 from the gas 0.56 eV (77%) too low, the 5 splittings on the surface 0.29 eV (31%) too low and the 3 recombinations 0.28 eV (22%) too high. In rev-vdW-DF2, 29 differences between them of over 0.2 eV (0.87 on average) were 58% off, and 86% had the right sign. So rev-vdW-DF2 missed our pass mark (0.2 eV and 25%, with differences under 50% off and 85% right in sign). RPBE met it. Trends between faces are barely tested. No measured case had a halogen, a precursor or a large ligand, or was on Mo or a silicide.", "In all 26 whole reactions that were checked against tabulated enthalpies (of metal halides, carbonyls and RuO₄), all four methods put the way from the gaseous precursor to the film too far uphill, by a mean 1.6 to 1.9 eV a molecule (47% to 57% of the mean size). Their spread doesn't show this error, and how it's shared among the steps is unknown.", "A random 162 steps were searched again on PET-MAD alone, about three times as hard and from another seed. In rev-vdW-DF2 its top was over 0.1 eV lower (about 14% of a typical barrier) in 24, and that much higher in 11. Only 10 of the lower ones were converged saddles that lead to the products, and those were at most 0.5 eV lower.", "As a test of the program alone, VASP made r²SCAN+rVV10 single points on the same structures for 1099 steps of smaller fragments without spin. Its barriers differed from our DFT code's by a mean 0.004 eV (0.6% of their mean size), and by at most 0.03."], "outcome": "The top is a saddle that was converged on DFT's forces, with a negative curvature along its mode. DFT relaxations from its two sides gave the structures before and after it. Those could stop at 0.05 eV/Å, so either may be a shelf and no true minimum.", "top_above_the_reactants_eV": {"rev-vdW-DF2": 0.75, "r²SCAN+rVV10": 0.77, "optB88-vdW": 0.84, "RPBE": 1.39, "range": "0.64 eV, 68% of their mean size (0.09 eV without RPBE)"}, "top_above_the_free_molecule_eV": {"rev-vdW-DF2": -1.97, "r²SCAN+rVV10": -2.37, "optB88-vdW": -1.84, "RPBE": 0.47, "range": "2.84 eV, 171% of their mean size (0.53 eV without RPBE)", "signs": "differ, but only by RPBE's"}, "reaction_energy_eV": {"rev-vdW-DF2": -0.55, "r²SCAN+rVV10": -0.6, "optB88-vdW": -0.47, "RPBE": 0.13, "range": "0.73 eV, 167% of their mean size (0.13 eV without RPBE)", "signs": "differ, but only by RPBE's"}, "rates": {"about": "By transition-state theory, at kT/h over the highest in free energy of the top and the two sides, with no tunnelling, diffusion or count of equivalent paths. Where two fragments meet, a constant is per site, and is to be multiplied by both coverages. The adsorbate's atoms vibrate harmonically on a rigid slab, with imaginary modes and those under 50 cm⁻¹ raised to that, which understates the entropy of what is loosely bound.", "°C": [200, 300, 400], "forward": {"rev-vdW-DF2_zero_point_change_to_the_top_eV": -0.2, "rev-vdW-DF2_prefactor_over_the_top_at_300_°C_per_s": "2.2e+11", "log10_rate_constant_per_s": {"rev-vdW-DF2": [5.4, 6.5, 7.2], "r²SCAN+rVV10": [5.2, 6.3, 7.1], "optB88-vdW": [4.5, 5.7, 6.6], "RPBE": [-1.4, 0.8, 2.4], "range": [6.8, 5.7, 4.8], "range_without_RPBE": [0.9, 0.8, 0.6]}}, "backward": {"rev-vdW-DF2_zero_point_change_to_the_top_eV": -0.05, "rev-vdW-DF2_prefactor_over_the_top_at_300_°C_per_s": "2.2e+12", "log10_rate_constant_per_s": {"rev-vdW-DF2": [-1.0, 1.4, 3.0], "r²SCAN+rVV10": [-1.7, 0.7, 2.5], "optB88-vdW": [-1.1, 1.3, 2.9], "RPBE": [-0.6, 1.6, 3.3], "range": [1.1, 0.9, 0.8], "range_without_RPBE": [0.7, 0.7, 0.5]}}, "from_the_gas": {"about": "Of an ideal gas that is trapped at every collision, and then either leaves or takes this step, on 15 sites a nm².", "collisions_per_site_and_s_at_10_Pa": [4300.0, 3900.0, 3600.0], "log10_chance_per_collision": {"rev-vdW-DF2": [0.0, 0.0, 0.0], "r²SCAN+rVV10": [0.0, 0.0, 0.0], "optB88-vdW": [0.0, 0.0, 0.0], "RPBE": [-11.1, -10.4, -9.9], "range": [11.1, 10.4, 9.9], "range_without_RPBE": [0.0, 0.0, 0.0]}}}, "in_rev-vdW-DF2": {"apart": {"Ir(acac)(CO)2*": "Ir to 1 Al and 2 Ir; C to 1 Ir (×2)", "Ir(CH3C(O)CHC(CH2)O)(CO)2*": "Ir to 1 Al and 2 Ir; C to 1 Ir (×3); C to 1 Al and 1 Ir; O to 1 Al (×2)", "H*": "H to 1 Ir"}, "along_the_path": {"before": {"eV_against_the_top_on_the_structures_mesh": -0.52, "parting_C11–H14_Å": 1.1, "bonded": "Ir to 1 Al and 2 Ir; C to 1 Ir (×3)"}, "top": {"eV_against_the_top_on_the_structures_mesh": 0.0, "parting_C11–H14_Å": 1.51, "bonded": "Ir to 1 Al and 2 Ir; C to 1 Ir (×3); H to 1 Ir; O to 1 Al"}, "after": {"eV_against_the_top_on_the_structures_mesh": -0.33, "parting_C11–H14_Å": 2.67, "bonded": "Ir to 1 Al and 2 Ir; C to 1 Ir (×3); H to 1 Ir; O to 1 Al"}}, "at_the_top": {"bonds_to_the_slab_Å": {"Ir1–Al(s)": [2.42], "Ir1–Ir(s)": [2.68, 2.91], "C8–Ir(s)": [2.38], "H14–Ir(s)": [1.77], "O15–Al(s)": [2.05], "C16–Ir(s)": [1.97], "C18–Ir(s)": [2.04]}, "own_bonds_Å": {"C2–C6": 1.5, "Ir1–O7": 2.08, "C6–O7": 1.27, "C6–C8": 1.46, "C8–C10": 1.46, "C10–C11": 1.39, "Ir1–O15": 2.15, "C10–O15": 1.36, "Ir1–C16": 2.03, "C16–O17": 1.19, "Ir1–C18": 2.05, "C18–O19": 1.18}, "bader_charge_e": -1.22, "bader_charges_e": {"Ir1": 0.24, "C2": 0.01, "C6": 0.79, "O7": -1.09, "C8": -0.1, "C10": 0.55, "C11": -0.06, "O15": -1.21, "C16": 0.76, "O17": -1.09, "C18": 0.78, "O19": -1.07}, "work_function_eV": {"clean": 5.18, "with_it": 4.92}, "d_band_centre_of_the_bonded_atoms_when_clean_eV": -1.7, "largest_move_of_a_slab_atom_Å": 0.27, "wavenumbers_cm-1": "676i 58 71 83 92 101 110 134 142 182 191 216 221 234 247 254 285 389 397 405 411 440 448 469 483 491 546 552 582 605 671 822 840 923 933 957 980 988 1003 1114 1182 1264 1314 1339 1389 1405 1422 1467 1517 1771 1788 2933 2999 3028 3047 3052 3142", "structure_Å": "Ir1 0.00 0.00 1.89; C2 3.25 -2.49 3.31; H3 3.12 -2.61 4.40; H4 3.59 -3.45 2.90; H5 4.01 -1.71 3.14; C6 1.93 -2.06 2.74; O7 1.66 -0.82 2.83; C8 1.01 -3.09 2.26; H9 1.38 -4.08 2.55; C10 -0.41 -2.95 2.57; C11 -1.19 -4.03 2.97; H12 -2.22 -3.84 3.26; H13 -0.70 -4.89 3.43; H14 -1.48 -4.57 1.59; O15 -1.07 -1.85 2.11; C16 -1.87 0.78 1.79; O17 -2.53 1.10 2.73; C18 0.77 1.89 2.04; O19 1.02 2.52 3.01; Al(s) 1.03 -0.64 -0.21; Ir(s) 0.84 2.06 0.01; Ir(s) -1.68 0.49 -0.14; Ir(s) 1.02 -3.20 -0.11; Ir(s) -1.56 -4.85 -0.15; Al(s) -1.57 -2.22 0.16"}}, "notes": ["Whatever has over nine atoms other than H is in a wider cell than the rest. Each energy is taken against its own cell's clean slab."], "run_times": ["a search for a fragment's poses with the learned potential PET-MAD (131 atoms): 1,719 s on 16 vCPUs (Intel Xeon).", "a search for a step's saddles with the learned potential PET-MAD (131 atoms): 879 s on 16 vCPUs (Intel Xeon).", "rev-vdW-DF2 search for a saddle and its ends in our DFT code, with the learned potential PET-MAD choosing the steps (131 atoms): 1,357 s on 16 vCPUs (AMD EPYC).", "rev-vdW-DF2 relaxation of a slab in our DFT code (112 atoms): 81 s on 16 vCPUs (AMD EPYC).", "rev-vdW-DF2 single point on a slab in our DFT code, with a search for lower electronic states, 3 runs (112 to 131 atoms): 57 to 1,094 s each on 16 vCPUs (AMD EPYC, Intel Xeon).", "r²SCAN+rVV10 single point on a slab in our DFT code, with a search for lower electronic states, 2 runs (112 to 131 atoms): 245 to 252 s each on 16 vCPUs (AMD EPYC).", "optB88-vdW single point on a slab in our DFT code, with a search for lower electronic states, 2 runs (112 to 131 atoms): 57 to 75 s each on 16 vCPUs (AMD EPYC).", "RPBE single point on a slab in our DFT code, with a search for lower electronic states, 2 runs (112 to 131 atoms): 50 to 51 s each on 16 vCPUs (AMD EPYC).", "searches for saddles and their ends with a learned potential, and not DFT (131 atoms): 25 s on one shared H100.", "rev-vdW-DF2 force constants of an adsorbate by finite differences in our DFT code, 4 runs (131 atoms): 687 to 3,190 s each on 16 vCPUs (AMD EPYC, Intel Xeon)."]}